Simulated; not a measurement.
{"formula": "C6H16Cl4CoN2", "space_group": "C2/c", "property": "orbital make-up of the electronic states", "method": {"name": "r²SCAN+rVV10, with Löwdin's projections of the states", "program": "our DFT code", "known_error": "In our tests on 61 crystals, our DFT code and VASP agreed within 0.05 eV on a centre and 1 point on a share nine times in ten, but another choice of orbitals often changes a share by 10 to 60% of itself, and typically moves a centre by 0.1 eV, or by 0.3 for an early metal's d and 0.7 for a metal's p."}, "notes": ["Our DFT code projects the states on free atoms' orbitals, made orthogonal by Löwdin's method, and our own script averages over energy, so counts and shares are approximate.", "A shell's centre is the mean energy of the middle 80% of its filled states, over all its element's atoms, and its marks are the means around their 10% and 90% points. Its count includes its share of the bonds, so a formally empty shell has one too.", "Energies are from the valence-band top, and states are counted down to −12 eV. A shell may have gaps between its marks, so its centre is a mean and needn't be a level. Weight in a distant band can pull a mark far out, and the centre too.", "The shares of the highest filled and the lowest empty state are means over any states that are degenerate with them. Those within 0.3 eV can differ, since a flatter band nearby can outweigh that state.", "The rest of the states lies in shells that aren't named, such as most elements' outer s, or in no orbital, as between the atoms. Most metals' empty p shells aren't projected on, so their neighbours' counts and shares take in part of that weight.", "The remaining notes are on the crystal's structure and ground state.", "Without a U, the gap in r²SCAN+rVV10 of a compound with moments on an open d shell can be several times too narrow.", "r²SCAN+rVV10 can choose the wrong magnetic order, or give one to a crystal that really has none."], "caution": "Some of these results are doubtful; see the notes after them.", "values": {"filled_shells": {"N 2p": {"electrons_per_atom": 3.5, "centre_eV": -8.54, "lower_mark_eV": -11.4, "upper_mark_eV": -4.4}, "H 1s": {"electrons_per_atom": 0.6, "centre_eV": -6.25, "lower_mark_eV": -10.6, "upper_mark_eV": -4.2}, "Co 3d": {"electrons_per_atom": 7.3, "centre_eV": -2.08, "lower_mark_eV": -4.3, "upper_mark_eV": 0.0}, "C 2p": {"electrons_per_atom": 2.9, "centre_eV": -5.94, "lower_mark_eV": -9.4, "upper_mark_eV": -4.1}, "Cl 3p": {"electrons_per_atom": 5.6, "centre_eV": -2.63, "lower_mark_eV": -4.2, "upper_mark_eV": -1.3}}, "shares_within_0.3_eV_of_the_valence_band_top_percent": {"Co 3d": 79, "Cl 3p": 19, "the rest": 1}, "shares_within_0.3_eV_of_the_conduction_band_bottom_percent": {"Co 3d": 82, "Cl 3p": 13, "the rest": 5}, "shares_of_the_highest_filled_state_percent": {"Co 3d": 79, "Cl 3p": 19, "the rest": 1}, "shares_of_the_lowest_empty_state_percent": {"Co 3d": 84, "Cl 3p": 11, "the rest": 5}, "other_spins_edge_below_the_valence_band_top_eV": 0.86, "other_spins_edge_above_the_conduction_band_bottom_eV": 2.36, "top_and_bottom_have_opposite_spins": false}, "structure": {"cell": {"a": 7.554, "b": 11.671, "c": 13.8, "beta": 95.82}, "sites": [["N", "8f", 0.0761, 0.0127, 0.4105], ["H", "8f", 0.0278, 0.0106, 0.6412], ["H", "8f", 0.0486, 0.2905, 0.0706], ["H", "8f", 0.0768, 0.2259, 0.3442], ["H", "8f", 0.1517, 0.1886, 0.1535], ["H", "8f", 0.1443, 0.1416, 0.5118], ["H", "8f", 0.1488, 0.1595, 0.9282], ["H", "8f", 0.1847, 0.0335, 0.3741], ["H", "8f", 0.2464, 0.0654, 0.0206], ["Co", "4e", 0, 0.5289, 0.25], ["C", "8f", 0.0285, 0.2106, 0.1088], ["C", "8f", 0.0253, 0.1172, 0.4644], ["C", "8f", 0.1242, 0.0871, 0.9749], ["Cl", "8f", 0.0509, 0.3673, 0.6182], ["Cl", "8f", 0.2467, 0.418, 0.2769]], "relaxed_in": "r²SCAN+rVV10", "starting_structure": "a measured one from the Crystallography Open Database"}, "ground_state": {"method": "r²SCAN+rVV10", "program": "our DFT code", "energy_above_hull_meV_per_atom": 73, "magnetic_order": "ferromagnetic", "kind_of_order_is_decided_in_this_method": false}, "notes_on_the_results": {"notes": ["What a shell has below the lowest energy that is counted, as in the 2s bands of N, O and F, is left out, so its count can be short. That limit may run through a band here, so the marks and centres of N 2p and H 1s may depend on it.", "The remaining notes are on the crystal's structure and ground state.", "The magnetic order is undecided, since the lowest states are too close to rank with confidence."]}, "run_times": {"this_property": ["Our DFT code, r²SCAN+rVV10 single point with density of states (58 atoms, 48 k-points, 324-point k-mesh for the density of states, spin-polarised): 2.1 min on 16 vCPUs (AMD EPYC)."]}}